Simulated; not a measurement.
{"formula": "Ag3AsSe3", "space_group": "R3c", "property": "surface energy and band edges", "of": {"face": "(1 0 -1 1)", "terminations": ["Se, with As at 0.55 Å beneath it as cut", "AgSe, with Se at 0.15 Å beneath it as cut"]}, "method": {"name": "r²SCAN on a slab", "program": "dft"}, "notes": ["The cut breaks 7.9 Ag–Se (2.56 to 2.84 Å) bonds per nm², besides 4.0 Ag–Ag (3.24 Å) and 4.0 Ag–Se (3.43 Å) contacts, for the two new faces together.", "The slab's two sides differ, so its energy and stress are their means, and any pair of numbers is in the order of the terminations.", "The slab is bare and stoichiometric. A learned potential (PET-OMat) chose its cut.", "The remaining notes are on the crystal's structure and ground state.", "A real form can lie above another if it is made at high pressure or temperature. DFT can also misrank two forms, as r²SCAN puts rutile above anatase, and hcp Co above bcc.", "r²SCAN puts Cu's and Ag's filled d levels too high, so such a compound's gap is typically 0.6 to 1.1 eV too narrow, and can close."], "caution": "Some of these results are doubtful; see the notes after them.", "structure": {"cell": {"a": 11.389, "c": 8.957}, "sites": [["Ag", "18b", 0.0306, 0.4071, 0], ["As", "6a", 0, 0, 0.1219], ["Se", "18b", 0.2132, 0.4517, 0.6569]], "relaxed_in": "r²SCAN", "starting_structure": "a measured one from the Crystallography Open Database", "slab": {"atoms": 42, "thickness_A": 19.9, "surface_cell": {"a": 7.22, "b": 7.22, "gamma": 104.1}}}, "values": {"mean_surface_energy_J_per_m2": null, "ionisation_energy_eV": null, "electron_affinity_eV": null}, "ground_state": {"method": "r²SCAN", "program": "dft", "energy_above_hull_meV_per_atom": 18, "magnetic_order": "none"}, "notes_on_the_results": {"notes": ["As cut, the slab has an electric field inside, from a polar cut or from charge that passes between its sides, and it wasn't relaxed. Another termination of this face needn't have one. Such a field tilts a slab's levels, and makes its energy depend on its thickness. So its figures are unreliable, and none is given as a value.", "The remaining notes are on the crystal's structure and ground state.", "The crystal lies 18 meV per atom above another structure of this formula, in space group Pnma."], "on_the_method": {"known_error": "None applies, since it gives no value."}}, "run_times": {"this_property": ["The learned potential PET-OMat, first guess at the structure, which DFT may not use (14 atoms): 10 s on 4 vCPUs (AMD EPYC).", "The learned potential PET-OMat, screening and relaxations of candidate slabs, 5 runs (at most 128 atoms): from 1.9 min (1 face) to 11 min (12 faces) on 16 vCPUs, summing to 21 min.", "r²SCAN single point, 8 runs (cell with vacuum): from 24 s (28 atoms, 16 k-points) to 88 s (84 atoms, 6 k-points) on 16 vCPUs (Intel Xeon), summing to 7.4 min.", "r²SCAN single point, 7 runs: from 25 s (14 atoms, 36 k-points) to 82 s (14 atoms, 96 k-points) on 4 vCPUs (Intel Xeon), summing to 5.5 min.", "r²SCAN single point, 2 runs (14 atoms): 11 s (36 k-points) and 39 s (45 k-points) on 4 vCPUs.", "r²SCAN relaxation in a fixed cell, 4 runs (cell with vacuum): from 25 s (28 atoms, 6 k-points, 6 steps) to 4.3 min (42 atoms, 12 k-points, 12 steps) on 16 vCPUs (Intel Xeon), summing to 6.1 min.", "r²SCAN single point with band energies, 2 runs (42 atoms, bands at 20 k-points, cell with vacuum): 92 s (9 k-points) and 1.8 min (16 k-points) on 16 vCPUs (Intel Xeon).", "r²SCAN single point with band energies, 2 runs (14 atoms, bands at 1 k-point): 15 s (3×3×3 k-mesh) and 22 s (54 k-points) on 4 vCPUs (Intel Xeon).", "HSE06 single point with band energies (14 atoms, 54 k-points, bands at 4 k-points): 86 s on 16 vCPUs (AMD EPYC).", "HSE06 single point, 2 runs (28 atoms, cell with vacuum): 53 s (4 k-points) and 2.0 min (6 k-points) on 16 vCPUs (Intel Xeon).", "Together these used 12 vCPU-hours.", "These runs were for 7 cuts of its faces together."]}}